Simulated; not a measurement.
{"formula": "K3Au3Sb2", "space_group": "R-3m", "property": "lattice thermal conductivity", "of": {"temperature_K": 300}, "method": {"name": "the phonons' Boltzmann equation with three-phonon, four-phonon and isotope scattering, and wave-like tunnelling between branches, on forces from r²SCAN+rVV10", "program": "The DFT code, phono3py 4.13 and FourPhonon 1.3, with our own scripts for the force constants", "known_error": "In our tests near 300 K, some in PBEsol, crystals that were too anharmonic for this method or had imaginary modes came out at 0.3 to 4 times the measured value."}, "notes": ["Wavevectors q are in the reciprocal axes of the conventional cell.", "The values leave out spin–orbit coupling.", "The remaining notes are on the crystal's structure and ground state.", "Without spin–orbit coupling, a narrow gap in r²SCAN+rVV10 of a compound of Sb, Te, Hg or Tl can be too wide as well as too narrow.", "With spin–orbit coupling a gap in r²SCAN+rVV10 is usually too narrow, so it needn't be nearer the real one than the gap without."], "caution": "Some of these results are doubtful; see the notes after them.", "structure": {"cell": {"a": 6.154, "c": 21.542}, "sites": [["K", "3a", 0, 0, 0], ["K", "6c", 0, 0, 0.4204], ["Au", "9d", 0.5, 0, 0.5], ["Sb", "6c", 0, 0, 0.2599]], "relaxed_in": "r²SCAN+rVV10", "starting_structure": "a measured one from the Crystallography Open Database"}, "values": {"conductivity_W_per_m_K": null}, "ground_state": {"method": "r²SCAN+rVV10", "program": "dft", "energy_above_hull_meV_per_atom": 0, "magnetic_order": "none"}, "notes_on_the_results": {"notes": ["The conductivity isn't settled, since at 300 K the calculated widths of its phonons are on average 13.0% of their frequencies, and we trust this perturbation theory only up to 8%. Without four-phonon scattering, whose calculated rates are unsure once they are so high, the mean width would be 7.1%. The fitted force constants give no imaginary phonon.", "The solution itself came to 0.35 W/(m K), as a mean over directions. That and the figures below may be far off, and count as no values. In our tests, crystals that were too anharmonic mostly came out at 0.4 to 0.9 times their measured conductivities, but CuI at 4 times. The force constants were fitted to the forces in 108 randomly displaced supercells, with Born charges found by perturbation theory with r²SCAN.", "By direction, the solution came to 0.33 W/(m K) in the plane of a and b, and 0.38 along c.", "The heat capacity is 1.38 MJ/(m³ K). In displacements as large as classical thermal motion's, the cubic forces are 27% of the harmonic ones. The strongest bonds set that figure, which says little of a loosely held atom. Over all the modes, most of which carry little heat, the phonons' widths are on average 13.0% of their frequencies, and would be 7.1% without four-phonon scattering. Four-phonon collisions make 25% of the scattering of those that carry the heat.", "Half of the heat is carried by phonons below 16 cm⁻¹, and nine tenths below 131, in a spectrum that reaches 199. Half is carried by free paths of over 14 nm, in modes that hold 0.38% of the heat capacity. Half is carried by phonons that are faster than 1.3 km/s, and half by those that live longer than 8.6 ps. These medians follow whichever modes still carry the heat, so more scattering can raise them.", "By frequency, in steps of 20 cm⁻¹ from zero, the shares of the heat are 61, 10, 4, 1, 2, 8, 8 and 3%, with 3% above 160. By branch, counted from the lowest at each wavevector, the first 6 carry 27, 26, 16, 1, 2 and 1%, and the other 18 together 27%.", "These are the 8 modes with the largest shares of the heat on this mesh of 1,521 wavevectors, each with its number of equivalent wavevectors, its frequency, speed and lifetime, and their joint share: branch 1 at q = (1/13, 0, 0), ×6, 6 cm⁻¹, 1.5 km/s, 62 ps, 6.8%; branch 3 at q = (1/13, 0, 0), ×6, 12 cm⁻¹, 2.5 km/s, 19 ps, 5.8%; branch 2 at q = (1/13, 0, 0), ×6, 7 cm⁻¹, 1.5 km/s, 34 ps, 4.0%; branch 2 at q = (0, 0, 1/3), ×2, 7 cm⁻¹, 1.3 km/s, 110 ps, 3.7%; branch 1 at q = (0, 0, 1/3), ×2, 7 cm⁻¹, 1.3 km/s, 110 ps, 3.7%; branch 2 at q = (1/13, 0, 1/3), ×6, 12 cm⁻¹, 1.5 km/s, 32 ps, 3.3%; branch 2 at q = (0, 1/13, 1/3), ×6, 10 cm⁻¹, 1.5 km/s, 29 ps, 3.0%; branch 3 at q = (0, 0, 1/3), ×2, 14 cm⁻¹, 2.4 km/s, 24 ps, 2.8%. The modes nearest Γ also stand for the longer waves that the mesh misses, so their shares, and those of the lowest frequencies, depend on the mesh. The four-phonon rates are sampled at random, so the lifetime and share of a mode that is scattered mostly that way can be far off.", "It would be 29% higher without four-phonon scattering, the same with one isotope of each element, and the same by relaxation times. Tunnelling between modes gives 32% of it, or 0.11 W/(m K), which is left out of the shares of the heat above. Our own correction for the longest sound waves, which phono3py's mesh samples poorly, gives 11% of the conductivity. In grains of 100 nm, whose walls scatter every phonon, it is 0.30 W/(m K), or 86% as much. That includes 0.11 W/(m K) of tunnelling, which was calculated again with the walls' scattering added to the modes' widths. Of the heat in those grains, tunnelling aside, half is carried below 19 cm⁻¹ and nine tenths below 137, and the lowest three branches carry 61%. Tunnelling isn't calculated again for the mean values without four-phonon scattering and with one isotope of each element, but is held at 0.11 W/(m K).", "By the fitted force constants, the lowest optical mode at Γ is 34 cm⁻¹, with 97% of its kinetic energy on Au; and the lowest mode of the waves that double the cell, at q = (0, 0, 3/2), is 20 cm⁻¹, moving the atoms mostly perpendicular to c, with 73% of its kinetic energy on Au and 21% on Sb. Under 40 cm⁻¹ the fit can be off by tens of cm⁻¹, and can hide a weak instability. A mode can be low because its atoms are heavy, so these shares needn't show which atom is held most loosely.", "At 300 K its phonons are strongly damped. Heat then also shifts their frequencies, which is left out, and can change the value by a third or more.", "A separate calculation of its harmonic spectrum, by frozen waves, found no imaginary mode at its own wavevectors."]}, "run_times": {"this_property": ["Drawing of randomly displaced supercells: 1 s on 4 vCPUs (Intel Xeon).", "r²SCAN+rVV10 single point, 100 runs: from 8 s (32 atoms, 6 k-points) to 31 s (40 atoms, 18 k-points) on 16 vCPUs, summing to 23 min.", "r²SCAN+rVV10 single point, 12 runs (24 atoms): from 16 s to 29 s (both of those: 9 k-points) on 4 vCPUs (AMD EPYC), summing to 4.2 min.", "r²SCAN DFPT permittivity and Born charges with their ground state (8 atoms, 108 k-points, 7×7×7 k-mesh for the density and further k-points of its own for the field's response): 98 s on 16 vCPUs (AMD EPYC).", "phono3py and FourPhonon, phonon Boltzmann transport with three-phonon scattering and randomly sampled four-phonon processes, after a fit of force constants to given forces (8 atoms, 1,521 three-phonon q-points): 2.9 min on 16 vCPUs (AMD EPYC).", "Together these used 7.5 vCPU-hours."]}}